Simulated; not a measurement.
{"material": "amorphous Mo₄₆Ni₂₇W₂₇", "nominal_atomic_percent": {"Mo": 46.0, "Ni": 27.0, "W": 27.0}, "how_its_cells_were_made": "The learned potential PET-MAD-S 1.6 cooled 6 melts of about 100 atoms (starting temperature 2300 to 2700 K) at 18 to 53 K/ps, with its pressure corrected to DFT's, to 45% of their starting temperature, and then to 300 K in a few ps. VASP, in r²SCAN at one k-point, without spin, then relaxed each glass's atoms and volume at 0 K. So fast a quench leaves more disorder than a real glass has, and the composition may really crystallise or unmix.", "cell": "Number 4 of 5. One cell's values scatter about the glass's.", "atoms_in_the_cell": {"Mo": 46, "Ni": 27, "W": 27}, "structure": {"method": "A learned potential's quench, relaxed in r²SCAN by VASP.", "cubic_cell_side_angstrom": 11.352, "positions_angstrom": {"Mo": [[3.46, 6.55, 10.42], [4.98, 6.73, 4.88], [9.71, 2.99, 5.58], [6.68, 7.44, 7.24], [6.88, 10.25, 3.31], [0.96, 11.05, 0.92], [1.69, 3.6, 1.87], [10.41, 4.84, 10.15], [4.08, 4.57, 0.72], [5.7, 2.49, 8.5], [11.02, 1.41, 7.26], [1.05, 3.0, 8.87], [7.11, 0.16, 1.07], [9.4, 9.8, 1.58], [4.76, 8.91, 3.17], [7.94, 5.48, 5.45], [2.68, 10.55, 10.29], [9.4, 7.09, 3.08], [2.32, 1.3, 6.54], [5.14, 0.05, 10.07], [9.43, 7.56, 6.16], [4.02, 0.06, 4.52], [9.54, 7.5, 11.22], [9.79, 0.58, 0.09], [5.62, 4.29, 3.96], [2.63, 7.35, 3.31], [0.66, 10.37, 8.2], [0.96, 7.84, 6.82], [5.29, 9.11, 0.25], [8.66, 2.84, 0.71], [3.71, 6.98, 7.29], [1.6, 5.52, 8.44], [10.76, 5.04, 1.39], [8.83, 0.88, 3.28], [4.94, 2.25, 5.58], [5.55, 2.13, 0.2], [1.9, 1.06, 3.03], [4.63, 8.75, 9.04], [11.09, 9.51, 10.54], [11.01, 10.75, 3.44], [5.36, 9.31, 5.97], [4.82, 6.71, 1.86], [9.42, 11.2, 8.72], [7.35, 8.17, 1.69], [1.97, 5.92, 5.57], [4.08, 2.53, 2.5]], "Ni": [[3.33, 5.02, 3.29], [9.2, 9.39, 4.21], [7.36, 2.85, 5.22], [9.43, 0.39, 5.58], [2.17, 6.07, 1.32], [6.74, 0.47, 5.14], [7.51, 1.17, 10.03], [0.63, 6.1, 3.17], [6.13, 6.21, 11.25], [0.47, 0.8, 9.88], [10.84, 7.08, 8.73], [0.21, 1.54, 4.8], [7.21, 7.96, 4.54], [6.8, 9.95, 8.44], [3.14, 1.23, 8.84], [6.38, 4.15, 1.58], [0.81, 3.62, 6.35], [6.9, 7.85, 9.84], [1.88, 8.24, 9.17], [3.01, 8.66, 5.3], [10.4, 9.78, 6.45], [0.16, 8.29, 4.45], [7.96, 3.77, 7.53], [1.63, 4.47, 10.88], [11.3, 2.75, 11.31], [0.23, 3.82, 3.91], [7.05, 6.03, 3.09]], "W": [[5.23, 0.2, 7.3], [7.68, 1.3, 7.32], [4.16, 11.19, 1.48], [6.46, 1.84, 2.96], [8.27, 5.54, 0.88], [3.34, 3.84, 7.23], [10.34, 4.84, 7.53], [9.55, 2.5, 9.32], [8.71, 4.0, 3.25], [8.28, 6.01, 8.8], [2.48, 1.79, 0.05], [2.77, 8.63, 0.7], [9.02, 8.63, 8.56], [7.9, 9.88, 6.24], [3.05, 9.98, 7.44], [1.23, 10.56, 5.55], [7.08, 3.98, 10.22], [10.82, 2.13, 2.3], [0.72, 6.83, 10.87], [2.19, 9.86, 3.15], [10.65, 5.67, 5.08], [0.28, 8.27, 1.8], [5.34, 5.55, 8.94], [5.73, 4.74, 6.53], [2.58, 3.15, 4.71], [3.76, 3.55, 9.79], [7.96, 9.93, 10.63]]}}, "density": {"method": "The volume that VASP's r²SCAN gave after the learned potential's quench.", "known_error": "Against 31 measured amorphous metals it was 3% high on average, and its root-mean-square error in a change was 9%.", "g_per_cm3": 12.4}, "resistivity": {"method": "Calculated by the Kubo–Greenwood formula, in r²SCAN without spin, by our plane-wave PAW DFT code, at 500 eV on a shifted 3×3×3 mesh. The formula's delta function is broadened to a half-width of 0.1 eV at 1/e of its height. The conductivity is averaged over the axes. The structure is VASP's relaxed one, with no thermal motion, so the temperature enters only by the Fermi function. Spin–orbit coupling, localisation beyond the cell, and a real sample's impurities, voids and surfaces are left out.", "known_error": "It narrowly missed our bar on 93 measured amorphous metals with under 40% of Mn, Fe and Co. It was about 10% low on average, and the root-mean-square error of the logarithm was 26% (32% among films), against 53% for one constant. By a split made afterwards, the 71 that are based on transition metals give 21% against 28%, with 83% of clearly different pairs in the right order, where our bar is 85%. All ten that measure over 300 µΩ cm came out at 0.4 to 0.7 of that. Only one of the 93 held nitrogen, and none was a boride or phosphide of an early transition metal.", "at_300_k_microohm_cm": 123.0, "at_other_broadenings_microohm_cm": {"0.05 eV": 125.0, "0.2 eV": 123.0, "0.4 eV": 118.0}, "notes_on_the_results": {"cautions": ["Among the checked alloys that were calculated at 100 to 200 µΩ cm, one constant did as well as this method (22%), so a small difference from another such alloy may not be real."]}}, "density_of_states": {"method": "Our sums over the same levels, in r²SCAN without spin, by our plane-wave PAW DFT code, each broadened by exp(−x²/s²) with s = 0.15 eV, and counting both spins.", "known_error": "It wasn't checked against measurements. A measured Sommerfeld coefficient is larger than the bare one, by the electrons' coupling to vibrations and spins.", "at_the_fermi_level_per_ev_and_atom": 0.83}, "run_times": ["r²SCAN ground state and Kubo–Greenwood sums in our DFT code (100 atoms): 327 s on 16 vCPUs (AMD EPYC)."]}